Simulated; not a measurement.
{"formula": "MnCoCuGa", "space_group": "F-43m", "property": "optical response and colour of a metal", "method": {"name": "r²SCAN", "program": "dft", "known_error": "In our tests on 21 metals, its reflectance near 633 nm missed the measured one by 4 percentage points in the median, but by 19 to 28 in copper, TiN and AuAl₂, and in an earlier test by 38 in VN."}, "notes": ["The spectrum is that of independent particles, without local fields or spin–orbit coupling. The free electrons' damping isn't calculated, but taken as 0.1 eV. The transitions between bands are smeared by 0.1 eV, and their lifetimes, which would smooth peaks and dips, are left out.", "A reflectance is a flat surface's at normal incidence, and the colour is that of its mirror reflection in daylight. They and ε are means over polarisations. The film is free-standing and has that mean ε, and the sunlight is AM1.5G. The sphere is far smaller than the wavelength, and a value for a range is a mean over photon energy. The dip is the lowest clear local minimum from 390 to 750 nm, and its place is only rough.", "r²SCAN puts the filled d bands of Cu too high, so any transitions from them begin too low, in a true metal by some tenths of an eV. These are the figures of the magnetic order that is given, and can change much with that order. The plasma energy and colour can be far off if the moments are false.", "The lowest plasmon is taken as the first energy at which ε₁ rises through zero with an ε₂ under 2, or under 5 if that zero is sharp. The strongest peak of energy loss can lie far higher. Over 8 eV ε₁ often grazes zero, so the plasmon can be many eV wide, and another zero could have counted. Its energy hasn't been tested against measurement.", "The remaining notes are on the crystal's structure and ground state.", "r²SCAN puts the magnetic metals Cr, Fe and Co too low in energy beside many of their compounds, so one that has been made can seem unstable, most of all where that element is among its competing phases.", "r²SCAN can give a metal moments that are too large, or that the real one lacks, and can choose the wrong order."], "structure": {"cell": {"a": 5.857}, "sites": [["Mn", "4a", 0, 0, 0], ["Co", "4c", 0.25, 0.25, 0.25], ["Cu", "4d", 0.75, 0.75, 0.75], ["Ga", "4b", 0.5, 0.5, 0.5]], "relaxed_in": "r²SCAN", "starting_structure": "a calculated one from the Open Quantum Materials Database"}, "values": {"unscreened_plasma_energy_of_free_electrons_eV": 6.64, "lowest_plasmon_eV": 15.03, "interband_onset_eV": null, "reflectance_percent": {"450 nm": 32, "550 nm": 57, "633 nm": 54, "650 nm": 55}, "permittivity_at_633_nm": {"ε1": -3.9, "ε2": 13}, "dip_in_reflectance": {"wavelength_nm": 440, "reflectance_percent": 30}, "interband_ε2": {"0.5 eV": 9.0, "0.75 eV": 18, "1 eV": 15, "1.25 eV": 10, "1.5 eV": 15, "2 eV": 12, "3 eV": 8.1, "5 eV": 8.6}, "plasmonic_quality_−ε1/ε2_at_633_nm": 0.3, "colour_CIELAB": {"L*": 78, "a*": -8, "b*": 22, "C*": 23}, "sunlight_absorbed_by_an_opaque_piece_percent": 39, "daylight_through_a_10_nm_film_percent": 35, "absorption_of_a_small_sphere_in_water_um2_per_um3": {"400 to 700 nm": 22, "700 to 1350 nm": 6.9}, "mean_interband_ε2_from_800_to_2500_nm": 14}, "ground_state": {"method": "r²SCAN", "program": "dft", "energy_above_hull_meV_per_atom": 34, "magnetic_order": "ferromagnetic"}, "notes_on_the_results": {"notes": ["The mean ε₁ first rises through zero at 2.59 eV, but with an ε₂ of 7.6 that is too damped to count as a plasmon. The lowest zero that is sharp, or has little loss, is the plasmon at 15.03 eV.", "Up to 8 eV, the mean ε₂ of the transitions between bands has local peaks of 20 at 0.8 eV, 18 at 1.6 eV, 16 at 3.4 eV and 9.4 at 5.9 eV. It is already over 1 at 0.3 eV, the lowest energy that is looked at, so no onset is given. A clear window, in which it stays under 1 just above the plasmon, is looked for only where the plasmon lies under 5 eV.", "Between 0.5 and 5 eV, a small sphere of it in water absorbs with its most prominent peak at 2.44 eV, where its cross-section for each volume is 36 μm² per μm³ and ε is −2.8 + 7.1i. By 5 eV that cross-section has risen further, to 61. The sphere's plasmon needs ε₁ near −3.5 and a small ε₂."]}, "run_times": {"this_property": ["r²SCAN single point with independent-particle optics (4 atoms, 16×16×16 k-mesh, 63 bands, k·p interpolation between the k-points, spin-polarised): 79 s on 4 vCPUs (AMD EPYC)."]}}